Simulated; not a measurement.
{"formula": "BaPt2Ga3", "space_group": "Cmcm", "property": "optical response and colour of a metal", "method": {"name": "r²SCAN", "program": "dft", "known_error": "In our tests on 21 metals, its reflectance near 633 nm missed the measured one by 4 percentage points in the median, but by 19 to 28 in copper, TiN and AuAl₂, and in an earlier test by 38 in VN."}, "notes": ["The spectrum is that of independent particles, without local fields or spin–orbit coupling. The free electrons' damping isn't calculated, but taken as 0.1 eV. The transitions between bands are smeared by 0.1 eV, and their lifetimes, which would smooth peaks and dips, are left out.", "A reflectance is a flat surface's at normal incidence, and the colour is that of its mirror reflection in daylight. They and ε are means over polarisations. The film is free-standing and has that mean ε, and the sunlight is AM1.5G. The sphere is far smaller than the wavelength, and a value for a range is a mean over photon energy.", "The lowest plasmon is taken as the first energy at which ε₁ rises through zero with an ε₂ under 2, or under 5 if that zero is sharp. The strongest peak of energy loss can lie far higher. Over 8 eV ε₁ often grazes zero, so the plasmon can be many eV wide, and another zero could have counted. Its energy hasn't been tested against measurement."], "structure": {"cell": {"a": 10.695, "b": 8.083, "c": 5.546}, "sites": [["Ba", "4c", 0, 0.1561, 0.25], ["Pt", "8e", 0.3006, 0, 0], ["Ga", "4c", 0, 0.5801, 0.25], ["Ga", "8g", 0.1905, 0.7805, 0.25]], "relaxed_in": "r²SCAN", "starting_structure": "a calculated one from the Alexandria database"}, "values": {"unscreened_plasma_energy_of_free_electrons_eV": 3.49, "least_unscreened_plasma_energy_over_polarisations_eV": 3.38, "polarisation_of_plasmon_and_onset": "none, as they are those of the mean ε", "lowest_plasmon_eV": 12.52, "interband_onset_eV": null, "reflectance_percent": {"450 nm": 48, "550 nm": 56, "633 nm": 54, "650 nm": 54}, "permittivity_at_633_nm": {"ε1": -2.0, "ε2": 17}, "interband_ε2": {"0.5 eV": 51, "0.75 eV": 53, "1 eV": 40, "1.25 eV": 24, "1.5 eV": 21, "2 eV": 16, "3 eV": 10, "5 eV": 7.1}, "plasmonic_quality_−ε1/ε2_at_633_nm": 0.12, "colour_CIELAB": {"L*": 79, "a*": -3, "b*": 6, "C*": 7}, "sunlight_absorbed_by_an_opaque_piece_percent": 43, "daylight_through_a_10_nm_film_percent": 28, "width_of_hyperbolic_range_eV": 0.0, "absorption_of_a_small_sphere_in_water_um2_per_um3": {"400 to 700 nm": 19, "700 to 1350 nm": 5.7}, "mean_interband_ε2_from_800_to_2500_nm": 37}, "ground_state": {"method": "r²SCAN", "program": "dft", "energy_above_hull_meV_per_atom": 34, "magnetic_order": "none"}, "notes_on_the_results": {"notes": ["The free electrons' plasma energy is 3.49 eV (3.4 along a, 3.6 along b and 3.5 along c). The mean ε₁ first rises through zero at 3.29 eV, but with an ε₂ of 9.4 that is too damped to count as a plasmon. The lowest zero that is sharp, or has little loss, is the plasmon at 12.52 eV.", "The mean ε₂ of the transitions between bands is already over 1 at 0.3 eV, the lowest energy that is looked at, so no onset is given. A clear window, in which it stays under 1 just above the plasmon, is looked for only where the plasmon lies under 5 eV.", "At 633 nm, by axis, ε is −7.8 + 19i along a, −4.8 + 19i along b and 6.6 + 12i along c. Depending on the polarisation, it reflects 62% along a, 58% along b and 40% along c, a contrast of 22 points.", "The absorption of a small sphere of it in water has no strong, clear peak between 0.5 and 5 eV, but rises to 65 μm² per μm³ by 5 eV. The sphere's plasmon needs ε₁ near −3.5 and a small ε₂.", "From 1.24 eV to 4.97 eV, ε₁ is negative for one polarisation and positive for another, and that is the widest of several such stretches. But to count as hyperbolic it has to be larger in size than ε₂ in both, and no such range is 0.05 eV wide. Within that stretch it comes nearest at 2.20 eV, where ε is −7.2 + 16i along a, −6.6 + 17i along b and 7.6 + 17i along c."]}, "run_times": {"this_property": ["r²SCAN single point with independent-particle optics (12 atoms, 240 k-points, 120-point k-mesh for the optics, 185 bands, k·p interpolation between the k-points): 2.1 min on 4 vCPUs (AMD EPYC)."]}}